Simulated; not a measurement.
{"film": "amorphous In₂O₃", "defect": "a proton", "series": "Protons in whole cells of amorphous In–Ga–Zn oxides, from film to film", "method": "Plane-wave PAW DFT in our DFT code, at the one k-point (¼, ¼, ¼) and at the film's own fixed lattice. r²SCAN found the structures, with the middle of a smooth cutoff at 330 eV in the searches and then at 540 eV. HSE06, DD-PBE0 and HISS are single points at those structures, at 510 eV. DD-PBE0 has 1/ε∞ = 0.243 of exact exchange, by the film's calculated ε∞, and HISS is a double range-separated hybrid. An even number of electrons was relaxed without spin, and then tested for a lower magnetic state in r²SCAN, but not in the hybrids. \"HSE06, relaxed\" has each structure converged again in HSE06. The search alone was at the k-point (½, ½, ½). A site is named by the metals about its O in the perfect film. The proton was relaxed from three starts on every O, and from more on the lower ones, with no anneal of the film. The hydride was relaxed in holes throughout the cell, and again about the lowest. A minimum or a hop wasn't kept if its atoms that move over 0.5 Å are 20 or more, and form a chain across the cell, and so join their own images. A glass can relax for good when it's disturbed. So at low or limiting minima the defect was undone and the film relaxed, and any gain of over 0.05 eV was added back there, and at each minimum that is nearer to that film than to the first. That test can miss a gain, so a low site may still owe some of its depth to one. It can also find a gain that a form hadn't taken, which puts that form too high. At −1, H was also searched throughout the cell as a hydroxyl beside two electrons that metals trap, mostly by drawing two metals together as the O between them made way. That search was at (¼, ¼, ¼), and passed over any form whose undoing left the glass itself lower. Each such form has its own correction for images. It had no hops, so how fast it arises is unknown. The table's energies are r²SCAN single points at 540 eV on the search's structures. An O's lowest minimum may also be one that the search for hops came upon, and the low sites were searched hardest. The cell's lowest were relaxed again at 540 eV. A linear fit of ours, of the hybrids' energies to interatomic distances, then picked any further minima of charge +1 that a hybrid might put under the lowest, and up to three of those were converged too. One was passed over if it lay in another relaxed film, or if its own or a neighbour's undoing showed a gain in r²SCAN, or by that fit one of over half its depth in a hybrid. No value is the fit's. A formation energy has the Fermi level at the same method's conduction edge, with the atoms at rest, counts O from ½O₂ and H from ½H₂, and has Kumagai and Oba's correction for a charge's images, as the mean over the cell's converged structures at that charge. The level is the Fermi level at which the lowest forms that were found at the two charges tie, wherever they lie in the cell. It's counted from that edge, so one in the gap is negative. Lengths, charges and harmonic wavenumbers are r²SCAN's. In, Ga and Zn count as bonded to O within 2.65, 2.35 and 2.5 Å, and to H within 2.45, 2.2 and 2.25. A bond to O is broken or made if it passes that by 0.15 Å on both sides.", "film's_making": "The film is modelled by 7 cubic, periodic and stoichiometric cells of 180 atoms, with no surface and no hydrogen of their own. A learned potential cooled each from a melt, at 30 K/ps from 1,900 to 700 K, at no pressure. Most compositions were cooled more slowly, but those like this one then tend to crystallise. 5 more of this film's cells were dropped for beginning to crystallise. r²SCAN relaxed the cells to zero pressure, though a cube keeps a shear stress of about 1 GPa, and aged them: it put a vacancy (neutral, and +2) or a proton at each O, or a hydride beside each metal atom, relaxed, undid that and relaxed again, and kept any form that was over 0.04 eV lower with no O–O or metal–metal bond. A wider search can still find lower ones. A sputtered or ALD film isn't made so, and its structure may differ.", "known_errors": "In six cells of different compositions, r²SCAN's search for the proton went on with more starts at every O and about 70% more hops, which lowered the lowest site in one, by 0.06 eV. An anneal by a learned potential, of 32 ps at up to 900 K, then led to a deeper site in two, by 0.12 and 0.18 eV (9 and 15% of the long-range barrier), or in all six, by up to 0.5, if changes that span the cell count. None of those cells was of lowered density. Some of a site's depth in a hybrid may be a gain of the film's that r²SCAN lacks. The remaining tests were of defects at single sites in such films. Forms in five compositions were relaxed again in cells eight times as large, in r²SCAN at the lower cutoff and with no new search. Some bare vacancies then gave their electrons to the band, and fell by 0.4 to 1.5 eV (30% of r²SCAN's gap or more), so the small cell can hold forms that a film wouldn't. They were all three neutral ones whose filled level lay within 0.3 eV of the conduction edge, three of 13 from there to 0.7, and seven of nine at +1 within 0.6, but none of 13 deeper forms. With electrons kept at the defect, 39 levels moved by 0.05 eV (root mean square; 4% of that gap), and 81 formation energies by 0.06, but 20 others, in which more than five atoms move over 0.5 Å, by 0.18 (15%). At the same structures, 16 r²SCAN levels differed in VASP by 0.04 eV, and 40 formation energies by 0.07 (root mean squares; 3 and 5% of the gap). From each method's conduction edge, 29 levels lay on average 0.57 eV higher in r²SCAN than in the RPA with G₀W₀'s edge, and 0.40 higher in HSE06 (19 and 14% of G₀W₀'s gap). DD-PBE0's and HISS's differed from the RPA's by 2 and 5% of it (root mean squares), though their gaps are 17% wider. Those tests were made before the hydroxyl was searched at −1. With about twice the starts its energy stayed within 0.05 eV at 17 of 24 sites, fell at six, by up to 0.3 eV (about 25% of r²SCAN's gap), and rose at one, by 0.4. A site then also starts from the whole cell's other minima, which lowered about one in eight, by a median of 0.3 eV and up to 1.2. Others may be missed by as much. In cells eight times as large, 20 forms with two electrons trapped beside one H were relaxed again too. Five of the nine whose filled level lay over r²SCAN's conduction edge or within 0.3 eV of it gave them to the band, but none of 11 deeper ones. With their electrons kept, their levels moved by 0.05 eV (root mean square; 3% of r²SCAN's gap). With the hydroxyl, 13 r²SCAN levels differed in VASP by 0.02 eV (2% of the gap), and 11 lay on average 0.57 eV over the RPA's, HSE06's 0.36 over, DD-PBE0's 0.04 under and HISS's 0.06 over (19, 12, 1 and 2% of G₀W₀'s gap). The correction for images puts its whole charge at the H, which by a model of two point charges lowers its level by about 0.02 eV.", "lab_check": "We found no measured thermodynamic level or formation energy of this defect in an amorphous film, so those and their trends with composition are unchecked. r²SCAN and HSE06 make H a shallow donor in crystalline ZnO, In₂O₃ and β-Ga₂O₃, as H or muonium is observed to be, while DD-PBE0 and HISS put its (+1/−1) level 0.3 eV under β-Ga₂O₃'s conduction edge. In dense amorphous InGaZnO₄ each method makes the lowest H⁺ stabler than the lowest H⁻ up to the conduction edge, in all eight cells, and in HSE06 no neutral atom was stable at any of 58 sites, as measured carriers and muons imply. A hydroxyl beside two trapped electrons, which was searched after that check, is stabler than the cell's lowest H⁺ at the edge in one of them in DD-PBE0 and HISS, and in none in r²SCAN or HSE06. With no bar set, H⁻'s filled level there (at the 50 or so sites where it stood out from the valence band) was on average 27% shallower in HSE06 than a measured state that grows with H but may be OH's, and 3 to 6% deeper in HISS and DD-PBE0. Five of hydrogen's harmonic wavenumbers in crystalline ZnO and In₂O₃ were 5.3% from measured ones in r²SCAN (root mean square, with the stretches' anharmonicity taken out), which just misses our bar of 5%. HSE06's gap of amorphous InGaZnO₄ is 21% under measured ones, and DD-PBE0's and HISS's are 8 to 9% over.", "cell": {"name": "cell 4", "atoms": "In72 O108", "side_Å": 13.44, "film's_density_g/cm³": 6.77, "defects_per_cm³": "4e+20"}, "table_in_r²SCAN": {"columns": "the O and its metals; and at its lowest minimum, H's distances to that O and to the next in Å, the furthest move of an atom of the film in Å, and the energy. Energies are in eV, over the table's lowest.", "rows": ["72 In3 1.004 1.74 0.2 0.87", "73 In4 1.006 1.65 0.4 1.24", "74 In4 1.001 1.54 0.3 0.95", "75 In4 0.976 1.93 0.6 1.35", "76 In3 0.996 1.65 0.4 0.29", "77 In3 1.043 1.57 0.7 0.55", "78 In4 0.969 2.71 0.4 0.85", "79 In4 0.996 1.60 1.2 1.08", "81 In4 0.982 1.87 0.5 1.41", "83 In4 1.036 1.58 0.5 1.22", "84 In4 0.972 1.69 0.3 1.02", "85 In3 0.973 2.04 0.2 0.49", "86 In4 0.981 1.92 0.6 1.55", "87 In4 1.025 1.54 0.5 0.83", "88 In3 0.974 2.22 0.5 0.34", "89 In4 0.990 1.79 0.5 1.07", "90 In4 0.992 1.69 0.5 1.00", "91 In4 0.995 1.75 0.7 1.26", "92 In4 0.990 1.65 0.4 1.03", "93 In3 0.998 1.80 0.8 0.64", "94 In4 0.977 2.03 0.8 1.24", "95 In4 0.976 2.07 1.1 1.08", "96 In3 0.976 2.36 0.5 0.89", "97 In3 0.970 2.47 0.2 0.47", "98 In4 0.970 2.17 0.9 1.18", "99 In3 0.970 2.18 0.5 0.43", "100 In4 1.029 1.52 1.2 0.56", "101 In3 0.974 2.10 0.3 0.56", "102 In4 0.978 2.00 0.8 1.56", "103 In4 0.969 2.30 0.8 1.07", "104 In4 0.983 1.96 0.5 0.79", "105 In4 1.049 1.47 0.5 1.91", "106 In3 0.977 2.47 0.5 0.75", "107 In4 0.984 1.92 0.7 0.99", "108 In4 1.007 1.70 0.4 1.04", "109 In3 0.982 1.88 0.2 0.93", "110 In4 1.002 1.64 1.2 0.47", "111 In4 0.991 1.84 0.6 0.40", "112 In4 0.977 1.94 0.8 1.37", "113 In4 0.979 2.13 0.4 1.30", "114 In3 0.997 1.87 0.6 0.62", "115 In5 0.975 2.21 0.4 1.00", "116 In4 1.021 1.59 0.4 1.16", "117 In3 0.983 1.82 0.7 0.40", "118 In4 0.989 1.66 0.6 1.04", "119 In4 0.973 2.04 0.4 0.93", "120 In4 0.977 2.02 0.4 1.51", "121 In4 1.011 1.68 0.9 1.37", "122 In4 0.976 2.09 1.0 1.25", "123 In3 0.976 2.03 0.3 0.73", "124 In4 1.047 1.48 0.5 0.94", "125 In4 1.010 1.61 0.9 1.02", "126 In4 0.988 1.84 0.7 1.52", "127 In4 0.981 1.92 0.8 1.02", "128 In4 0.978 1.99 0.9 0.46", "129 In4 1.004 1.67 0.4 0.66", "130 In4 1.006 1.67 0.5 0.70", "131 In4 0.971 2.39 0.6 1.14", "132 In4 1.004 1.69 0.3 1.37", "133 In3 0.967 2.31 0.2 0.00", "134 In4 0.981 1.99 0.4 0.58", "135 In4 1.005 1.75 0.6 0.75", "136 In4 0.972 1.96 0.7 1.36", "137 In4 0.989 1.91 0.5 1.22", "138 In4 1.018 1.64 0.4 0.94", "139 In4 0.984 2.11 0.8 1.14", "140 In3 0.970 2.25 0.3 1.04", "141 In4 0.988 1.75 0.6 0.70", "142 In4 0.992 1.75 0.5 1.10", "143 In3 0.994 1.71 0.6 0.40", "144 In3 1.009 1.76 0.6 0.93", "145 In3 1.005 1.68 0.3 0.76", "146 In4 0.965 2.39 0.5 1.14", "147 In3 0.987 1.89 0.7 0.29", "148 In4 0.999 1.78 0.8 1.05", "149 In4 1.000 1.82 1.2 1.21", "150 In3 1.009 1.68 0.7 0.99", "151 In3 0.970 2.40 0.3 0.61", "152 In3 0.969 2.47 0.5 0.86", "153 In3 0.977 2.07 1.1 0.86", "154 In4 0.998 1.67 1.1 0.82", "155 In4 1.008 1.69 0.5 1.41", "156 In3 0.973 2.01 0.2 0.75", "157 In4 1.039 1.50 0.7 1.09", "158 In3 0.994 1.69 0.3 0.58", "159 In3 1.014 1.71 0.9 0.56", "160 In4 1.016 1.49 0.5 1.20", "161 In3 0.986 1.87 0.4 0.13", "162 In4 1.027 1.52 0.8 1.75", "163 In4 1.006 1.74 0.8 1.09", "164 In4 0.974 2.02 0.3 1.25", "165 In4 0.983 1.92 0.4 1.08", "166 In4 1.001 1.55 0.5 1.67", "167 In3 1.039 1.52 0.6 0.61", "168 In4 0.989 1.85 0.5 0.84", "169 In4 0.982 1.99 0.5 1.27", "170 In4 0.981 2.08 0.5 1.08", "171 In4 1.007 1.59 0.5 0.39", "172 In4 0.974 2.10 0.5 0.51", "173 In4 0.978 2.16 1.0 0.54", "174 In4 1.005 1.73 1.2 1.48", "175 In4 1.035 1.59 0.6 0.45", "176 In3 0.993 1.84 1.4 0.67", "177 In4 1.005 1.59 0.7 1.11", "178 In4 0.967 2.28 0.9 0.82", "179 In4 1.021 1.61 0.7 0.79"], "mean_eV": 0.93, "standard_deviation_eV": 0.37, "mean_by_metals_eV": {"In3": "0.61 at 31 sites", "In4": "1.06 at 74 sites"}}, "O_on_which_no_minimum_was_kept": {"In3": 1, "In4": 1}, "cell's_gap_eV": {"r²SCAN": 0.99, "HSE06": 1.93, "DD-PBE0": 2.55, "HISS": 2.83, "HSE06, relaxed": 2.04}, "lowest_at_charge_+1": [{"site": "O 133 (In3)", "its_metals_in_the_perfect_film_(and_how_many_O_each_has)": "In at 2.06 Å (5 O), In at 2.15 Å (6 O), In at 2.17 Å (5 O)", "hydrogen_is": "a hydroxyl", "hydrogen": [{"nearest_O_Å": 0.967, "next_O_Å": 2.32, "between_those_O_Å": 3.22, "nearest_O's_metals": "In at 2.16 Å (5 O), In at 2.33 Å (5 O), In at 2.34 Å (6 O)", "Bader_charge_e": 0.58}], "H's_wavenumbers_cm⁻¹": [3715, 775, 608], "film's_change": {"furthest_move": "O by 0.20 Å"}, "atoms_within_3.5_Å_xyz": "H 0.00 0.00 0.00; O -0.70 -0.50 -0.45; O 1.46 1.78 0.26; O 2.07 -1.41 -0.38; O 0.85 -0.31 2.52; In 0.51 -2.02 -1.74; In 2.40 0.15 1.28; In -1.87 -1.89 0.72; O -1.78 1.45 1.52; In -2.53 0.86 -0.96; In -0.28 2.77 0.79; O -1.33 2.50 -1.04; O -0.41 -0.76 -3.18; In -0.78 0.68 3.23; O -0.55 -3.35 -0.36", "formation_energy_eV": {"r²SCAN": -1.82, "HSE06": -1.73, "DD-PBE0": -1.45, "HISS": -1.47, "HSE06, relaxed": -1.68}}, {"site": "O 161 (In3)", "its_metals_in_the_perfect_film_(and_how_many_O_each_has)": "In at 2.11 Å (6 O), In at 2.13 Å (6 O), In at 2.15 Å (6 O)", "hydrogen_is": "a hydroxyl", "hydrogen": [{"nearest_O_Å": 0.986, "next_O_Å": 1.87, "between_those_O_Å": 2.82, "nearest_O's_metals": "In at 2.25 Å (6 O), In at 2.28 Å (6 O), In at 2.34 Å (6 O)", "Bader_charge_e": 0.6}], "H's_wavenumbers_cm⁻¹": [3350, 1028, 894], "film's_change": {"furthest_move": "O by 0.42 Å"}, "atoms_within_3.5_Å_xyz": "H 0.00 0.00 0.00; O 0.10 -0.26 0.95; O -0.38 -0.13 -1.83; O 1.95 1.53 -0.32; In -0.80 -2.35 0.86; In -1.66 0.51 2.12; In 2.27 0.45 1.48; O -2.58 0.98 0.03; In 0.69 1.71 -2.11; In -2.48 -0.40 -1.57; O 0.18 -2.97 -1.08; O 1.22 -2.80 1.49; In 0.51 -1.78 -2.86; O -2.33 -1.46 2.07; O -1.40 2.74 1.66", "formation_energy_eV": {"r²SCAN": -1.68, "HSE06": -1.63, "DD-PBE0": -1.36, "HISS": -1.36, "HSE06, relaxed": -1.59}}], "lowest_H⁻_at_charge_−1,_from_179_starts": [{"hydrogen_is": "H on metal", "hydrogen": [{"nearest_O_Å": 2.622, "its_metals": "In at 1.81 Å (4 O), In at 2.01 Å (5 O)", "Bader_charge_e": -0.43}], "H's_wavenumbers_cm⁻¹": [1571, 670, 618], "film's_change": {"furthest_move": "O by 1.79 Å", "move_over_0.5_Å": "2 O and 1 In", "bonds_broken": "4 In–O", "bonds_made": "3 In–O"}, "atoms_within_3.5_Å_xyz": "H 0.00 0.00 0.00; In -1.34 1.10 0.55; In 0.71 -1.75 -0.67; O 0.40 -0.64 -2.51; O -1.79 -1.87 0.95; O 2.60 -1.13 0.07; O -0.94 0.61 2.61; O 0.80 -2.55 1.35; In -0.46 -1.41 2.67; O -2.48 0.88 -1.62; O -0.05 2.30 -2.11; O -0.95 3.08 0.29; In -1.72 -0.69 -2.91", "formation_energy_eV": {"r²SCAN": 0.79, "HSE06": 0.62, "DD-PBE0": 0.34, "HISS": 0.05, "HSE06, relaxed": 0.6}}, {"hydrogen_is": "H on metal", "hydrogen": [{"nearest_O_Å": 2.492, "its_metals": "In at 1.78 Å (3 O), In at 2.10 Å (5 O)", "Bader_charge_e": -0.4}], "H's_wavenumbers_cm⁻¹": [1524, 782, 641], "film's_change": {"furthest_move": "O by 1.80 Å", "move_over_0.5_Å": "3 O and 1 In", "bonds_broken": "7 In–O", "bonds_made": "6 In–O"}, "atoms_within_3.5_Å_xyz": "H 0.00 0.00 0.00; In -1.18 1.33 -0.03; In 0.21 -1.39 -1.56; O 1.49 1.86 -0.74; O -1.41 -2.09 -0.47; In 1.90 1.37 1.41; O 0.57 0.62 2.84; O 1.31 -2.70 -0.25; O 3.06 -0.07 0.30; O -2.32 1.24 1.66; O -2.42 1.19 -1.64; O -0.19 -0.11 -3.17; In -0.53 -3.12 1.16; O -1.72 -1.78 2.35; O 2.17 -1.09 -2.40", "formation_energy_eV": {"r²SCAN": 1.13, "HSE06": 0.96, "DD-PBE0": 0.68, "HISS": 0.41, "HSE06, relaxed": 0.93}}], "level_(+1/−1)_with_H⁻_alone_at_−1,_from_the_conduction_edge_eV": {"r²SCAN": 1.3, "HSE06": 1.17, "DD-PBE0": 0.9, "HISS": 0.76, "HSE06, relaxed": 1.14}, "methods_agree_on_its_sign": true, "lowest_hydroxyls_beside_two_trapped_electrons_at_charge_−1,_from_360_starts": [{"hydrogen_is": "a hydroxyl", "hydrogen": [{"nearest_O_Å": 0.996, "next_O_Å": 1.78, "between_those_O_Å": 2.77, "nearest_O's_metals": "In at 2.24 Å (6 O), In at 2.26 Å (6 O), In at 2.27 Å (6 O)", "Bader_charge_e": 0.63}], "trapped_electrons": {"of_the_highest_filled_level": "In with 3 O has 22% (and gains 0.65 e), In with 5 O has 12% (and gains 0.34 e)", "closest_of_those_metals": "In–In at 3.18 Å, against 3.71 in the perfect film"}, "H's_wavenumbers_cm⁻¹": [3116, 996, 968], "film's_change": {"furthest_move": "O by 1.83 Å", "move_over_0.5_Å": "3 O and 1 In", "bonds_broken": "4 In–O", "bonds_made": "3 In–O"}, "atoms_within_3.5_Å_xyz": "H 0.00 0.00 0.00; O 0.90 -0.32 0.26; O -1.54 0.53 -0.72; In 1.12 -1.36 2.27; In 2.14 -1.64 -1.05; In 2.62 1.12 0.58; In -2.43 -1.39 -0.95; In -0.75 1.65 -2.39; O -0.42 -0.10 2.98; O -2.29 -1.77 1.21; In -2.35 2.12 0.41; O -0.83 3.15 -0.79; O 1.62 2.59 1.66", "formation_energy_eV": {"r²SCAN": 0.27, "HSE06": 0.01, "DD-PBE0": -0.26, "HISS": -0.38, "HSE06, relaxed": -0.04}, "notes": ["Here, in r²SCAN and HSE06, the highest filled level lies over the conduction edge or within 0.3 eV of it, so in a larger cell the band may take its electrons.", "It came from the search at a single site, whose runs are in that one's record.", "The film doesn't go back once this form is undone, but in r²SCAN stays 0.23 eV over where it began, which could hide a gain of its own."]}, {"hydrogen_is": "a hydroxyl", "hydrogen": [{"nearest_O_Å": 0.979, "next_O_Å": 2.0, "between_those_O_Å": 2.97, "nearest_O's_metals": "In at 2.09 Å (5 O), In at 2.25 Å (5 O), In at 2.51 Å (6 O)", "Bader_charge_e": 0.59}], "trapped_electrons": {"of_the_highest_filled_level": "In with 5 O has 20% (and gains 0.57 e), In with 5 O has 16% (and gains 0.38 e)", "closest_of_those_metals": "In–In at 3.01 Å, against 3.52 in the perfect film"}, "H's_wavenumbers_cm⁻¹": [3465, 1019, 693], "film's_change": {"furthest_move": "O by 1.78 Å", "move_over_0.5_Å": "2 O", "bonds_broken": "2 In–O", "bonds_made": "1 In–O"}, "atoms_within_3.5_Å_xyz": "H 0.00 0.00 0.00; O -0.68 -0.65 -0.25; O 1.44 1.16 0.76; In -2.49 0.39 -0.22; In 2.64 -0.13 -0.48; O 1.65 -1.98 -0.83; O -2.21 -0.12 1.92; In -0.37 -2.45 -1.57; In -1.40 -2.03 1.72; O -1.91 2.32 -0.49; O 0.56 -1.62 2.60; In 1.57 0.21 2.71; O -0.90 1.38 -2.85; O -0.19 -3.37 0.51; In 1.77 -2.75 1.20", "formation_energy_eV": {"r²SCAN": 0.77, "HSE06": 0.72, "DD-PBE0": 0.45, "HISS": 0.6, "HSE06, relaxed": 0.67}, "notes": ["Here, in r²SCAN and HSE06, the highest filled level lies over the conduction edge or within 0.3 eV of it, so in a larger cell the band may take its electrons."]}], "that_level_with_the_lower_of_H⁻_and_a_hydroxyl_beside_two_trapped_electrons_eV": {"r²SCAN": 1.04, "HSE06": 0.87, "DD-PBE0": 0.6, "HISS": 0.54, "HSE06, relaxed": 0.82}, "methods_agree_on_that_one's_sign": true, "note_on_it": "In r²SCAN and HSE06 it rests on a shallow trap, whose electrons the band may take in a larger cell.", "notes": ["The defect was undone at 35 minima of charge +1, and the film gained under 0.05 eV at each."], "run_times": ["rough r²SCAN relaxations of a search, in our DFT code, 61 runs (181 atoms): 209 to 630 s each on 8 vCPUs (AMD EPYC, Intel Xeon).", "r²SCAN single points at the search's sites, with the search for lower states, in our DFT code (181 atoms): 101 s on one H100.", "r²SCAN single points at the search's sites, with the search for lower states, in our DFT code, 4 runs (181 atoms): 47 to 117 s each on one H200.", "rough r²SCAN relaxations of a search, in our DFT code (181 atoms): 32 s on one H100.", "rough r²SCAN relaxations of a search, in our DFT code, 24 runs (180 to 181 atoms): 10 to 62 s each on one H200.", "r²SCAN relaxation and single point, in our DFT code, 7 runs (180 to 181 atoms): 13 to 21 s each on one H200.", "single points in HSE06, DD-PBE0, HISS, with the search for lower states, in our DFT code, 5 runs (181 atoms): 42 to 65 s each on one H100.", "HSE06 relaxation and single point, in our DFT code, 6 runs (180 to 181 atoms): 23 to 30 s each on one H200.", "single points in HSE06, DD-PBE0, HISS, with the search for lower states, in our DFT code, 15 runs (180 to 181 atoms): 37 to 65 s each on one H200.", "single points in r²SCAN, HSE06, DD-PBE0, HISS, with the search for lower states, in our DFT code (180 atoms): 139 s on one H200.", "single points in HSE06, with the search for lower states, in our DFT code (180 atoms): 42 s on one H200.", "the whole cell's rough r²SCAN force constants, by finite differences, in our DFT code, 14 runs (181 atoms): 146 to 190 s each on one H200.", "HSE06 relaxation and single point, in our DFT code, 2 runs (181 atoms): 24 to 26 s each on one H100.", "r²SCAN saddle search and single point, in our DFT code, 10 runs (181 atoms): 12 to 20 s each on one H200.", "HSE06 saddle search and single point, in our DFT code, 9 runs (181 atoms): 34 to 51 s each on one H200.", "HSE06 saddle search and single point, in our DFT code, 3 runs (181 atoms): 39 to 46 s each on one H100.", "the molecule H₂ in each method, in our DFT code (2 atoms): 69 s on one H200.", "r²SCAN saddle search and single point, in our DFT code, 2 runs (181 atoms): 219 to 392 s each on 8 vCPUs (AMD EPYC, Intel Xeon).", "the whole cell's rough r²SCAN force constants, by finite differences, in our DFT code, 2 runs (181 atoms): 160 to 246 s each on one H100.", "r²SCAN force constants by finite differences, in our DFT code, 5 runs (181 atoms): 10 to 18 s each on one H200.", "r²SCAN force constants by finite differences, in our DFT code (181 atoms): 20 s on one H100.", "rough r²SCAN relaxations of a search, in our DFT code, 96 runs (180 to 181 atoms): 192 to 3,518 s each on 4 vCPUs (AMD EPYC, Intel Xeon).", "r²SCAN relaxation and single point, in our DFT code (181 atoms): 238 s on 8 vCPUs (AMD EPYC).", "r²SCAN force constants by finite differences, in our DFT code (181 atoms): 1,283 s on 8 vCPUs (Intel Xeon)."]}